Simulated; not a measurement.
{"formula": "BaCu3V2O8(OH)2", "space_group": "C2/m", "property": "magnetic ground state among collinear orders", "method": {"name": "r²SCAN", "program": "dft", "known_error": "On insulators without a U in our tests, it told rightly whether a magnet has a net moment or is an antiferromagnet in 124 of 135, missed measured ordered moments by 0.4 μB on average, and gave an order to 9 of 22 that really have none. Its competing phases and elements may have used one too. Put on one zero, their energies agreed within 0.13 meV per atom in nine of ten, but about one magnetic run in fifty ended in another state."}, "notes": ["The moments are spins alone, and a site's is that within a sphere whose radius is about 0.4 of its atom's shortest bond.", "A label such as Cu1 counts that element's sites, in the structure's order."], "caution": "Some of these results are doubtful; see the notes after them.", "values": {"magnetic_order": "antiferromagnetic", "kind_of_order_is_decided_in_this_method": true, "net_moment_μB_per_formula_unit": 0.0, "site_moments_μB": {"Cu1": [0.68, -0.68], "Cu2": [0.67, -0.67], "O1": [0.03, -0.03], "O4": [0.07, -0.07, 0.02, -0.02]}, "list_of_orders": [{"order": "the ground state's order (spins opposed in half of the Cu1–Cu2 pairs at 2.94 Å, none of the Cu2–Cu2 pairs at 5.08 Å and none at 7.06 Å)", "energy_meV_per_magnetic_atom": -11.7}, {"order": "spins opposed in half of the Cu1–Cu2 pairs at 2.94 Å, none of the Cu2–Cu2 pairs at 5.08 Å and all at 7.06 Å", "energy_meV_per_magnetic_atom": -11.7}, {"order": "spins opposed in half of the Cu1–Cu2 pairs at 2.94 Å, all of the Cu2–Cu2 pairs at 5.08 Å and all at 7.06 Å", "energy_meV_per_magnetic_atom": -7.4}, {"order": "parallel spins", "energy_meV_per_magnetic_atom": 0}, {"order": "spins opposed in all of the Cu1–Cu2 pairs at 2.94 Å, none of the Cu2–Cu2 pairs at 5.08 Å and all at 7.06 Å", "energy_meV_per_magnetic_atom": 5.4}]}, "structure": {"cell": {"a": 10.162, "b": 5.954, "c": 7.878, "beta": 118.54}, "sites": [["Ba", "2a", 0, 0, 0], ["Cu", "2c", 0, 0, 0.5], ["Cu", "4f", 0.25, 0.25, 0.5], ["V", "4i", 0.4212, 0, 0.2308], ["O", "4i", 0.2108, 0, 0.623], ["O", "4i", 0.2845, 0, 0.2949], ["O", "4i", 0.3402, 0, 0.9891], ["O", "8j", 0.0299, 0.255, 0.3184], ["H", "4i", 0.2631, 0, 0.7695]], "relaxed_in": "r²SCAN", "starting_structure": "a calculated one from the Materials Project"}, "ground_state": {"method": "r²SCAN", "program": "dft", "energy_above_hull_meV_per_atom": 0}, "notes_on_the_results": {"notes": ["By their coarse meshes of k-points, the list's energies can be several meV off.", "Spins are opposed in half of the Cu1–Cu2 pairs at 2.94 Å and in all of the Cu2–Cu2 pairs at 2.98 Å. The spins form (010) layers 1.5 Å apart, two up and two down.", "This is the lowest state found from 12 collinear starts. The list's distances and energies, per Cu, are from rougher runs with fewer k-points, on the structure relaxed from parallel spins. With the two compared states relaxed and with the full k-points, this state lies 13.1 meV per Cu below parallel spins. The list leaves out further states, from −5.7 up.", "In its magnetic order, a distortion shifts atoms by up to 0.07 Å, which is averaged out in the structure that is given.", "Without a U, the gap in r²SCAN of a compound with moments on an open d shell can be several times too narrow."]}}